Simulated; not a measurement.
{"formula": "NaCaB5O6(OH)6·5H2O", "space_group": "P-1", "property": "the elastic constants, and the bulk, shear and Young's moduli, in a hybrid", "method": {"name": "small strains in a hybrid, starting from the crystal as relaxed in B3LYP", "program": "dft", "run_in": "B3LYP", "as_run": ["The DFT code strained the relaxed crystal in B3LYP. Its stresses are corrected for a coarse k-mesh by runs of r²SCAN."], "by_quantity": ["bulk modulus: B3LYP, Hill's mean"], "in_general": "The crystal is strained slightly along each independent direction, in the hybrid that relaxed it and its own magnetic order. Each cell's atoms are relaxed on a coarse k-mesh, and r²SCAN's change of stress on a fine one corrects for that, except in a magnetic or correlated insulator, or where a strain nearly closes r²SCAN's gap. The moduli are Hill's means at 0 K. The DFT code relaxes the crystal and each strained cell's atoms, and gives the stresses. Our own scripts combine them and fit the constants."}, "notes": ["The DFT code strained the relaxed crystal in B3LYP. Its stresses are corrected for a coarse k-mesh by runs of r²SCAN."], "values": {"bulk_modulus_in_GPa": 30, "shear_modulus_in_GPa": 17, "Young's_modulus_in_GPa": 43}, "structure": {"cell": {"a": 6.736, "b": 8.903, "c": 13.004, "alpha": 105.08, "beta": 90.28, "gamma": 109.59}, "sites": [["Na", "2i", 0.2438, 0.4725, 0.0011], ["Ca", "2i", 0.3042, 0.1409, 0.5241], ["H", "2i", 0.0323, 0.7876, 0.55], ["H", "2i", 0.089, 0.5744, 0.8399], ["H", "2i", 0.0803, 0.0793, 0.7075], ["H", "2i", 0.1008, 0.0996, 0.9192], ["H", "2i", 0.1259, 0.1481, 0.1128], ["H", "2i", 0.1174, 0.3906, 0.3211], ["H", "2i", 0.1444, 0.8208, 0.8172], ["H", "2i", 0.1899, 0.4278, 0.6302], ["H", "2i", 0.3052, 0.0707, 0.726], ["H", "2i", 0.3349, 0.1899, 0.9706], ["H", "2i", 0.2826, 0.5849, 0.4731], ["H", "2i", 0.3231, 0.8004, 0.0899], ["H", "2i", 0.3302, 0.7921, 0.9661], ["H", "2i", 0.4317, 0.529, 0.6412], ["H", "2i", 0.4032, 0.3643, 0.805], ["H", "2i", 0.4941, 0.4446, 0.1771], ["B", "2i", 0.1004, 0.656, 0.2288], ["B", "2i", 0.2155, 0.7681, 0.4239], ["B", "2i", 0.2127, 0.1887, 0.2738], ["B", "2i", 0.3279, 0.9523, 0.2986], ["B", "2i", 0.4326, 0.8243, 0.7711], ["O", "2i", 0.0012, 0.4762, 0.86], ["O", "2i", 0.0618, 0.1165, 0.1744], ["O", "2i", 0.0732, 0.8402, 0.4928], ["O", "2i", 0.087, 0.6337, 0.3289], ["O", "2i", 0.1563, 0.3153, 0.3511], ["O", "2i", 0.1901, 0.1894, 0.9786], ["O", "2i", 0.2092, 0.8027, 0.2101], ["O", "2i", 0.2079, 0.064, 0.3283], ["O", "2i", 0.2311, 0.14, 0.7078], ["O", "2i", 0.2491, 0.7643, 0.8184], ["O", "2i", 0.3226, 0.4271, 0.6014], ["O", "2i", 0.3334, 0.7034, 0.4853], ["O", "2i", 0.3719, 0.9032, 0.3926], ["O", "2i", 0.3878, 0.7658, 0.0246], ["O", "2i", 0.431, 0.2615, 0.2403], ["O", "2i", 0.4708, 0.9656, 0.7413], ["O", "2i", 0.4815, 0.4677, 0.8582]], "relaxed_in": "B3LYP", "starting_structure": "a measured one from the Crystallography Open Database"}, "notes_on_the_results": {"notes": ["Elastic constants in GPa (atoms relaxed under strains of about 1%, x along a and y in the plane of a and b): C₁₁ = 67.7, C₁₂ = 12.8, C₁₃ = 13.0, C₂₂ = 65.0, C₂₃ = 19.1, C₃₃ = 59.1, C₄₄ = 16.0, C₅₅ = 14.0, C₆₆ = 12.3, C₁₄ = 2.5, C₁₅ = −0.6, C₁₆ = 3.3, C₂₄ = −3.1, C₂₅ = 1.0, C₂₆ = 7.8, C₃₄ = 0.8, C₃₅ = −1.6, C₃₆ = 3.9, C₄₅ = 3.3, C₄₆ = 1.0, C₅₆ = −0.9.", "A polycrystal, by Hill's mean: bulk modulus 30.3 GPa, shear modulus 16.9 GPa, Young's modulus 42.8 GPa, Poisson's ratio 0.26.", "Held at B3LYP's lattice and not its own, and with its atoms relaxed, r²SCAN gives a bulk modulus of 25.6 GPa and a shear modulus of 15.5 GPa."]}, "run_times": {"this_calculation": ["r²SCAN relaxation in a fixed cell for the elastic constants, 13 runs (80 atoms, 30 k-points): from 55 s to 2.5 min (both of those: 8 steps) on 16 vCPUs, summing to 18 min.", "B3LYP relaxation in a fixed cell for the elastic constants, 12 runs (80 atoms, 4 k-points): from 30 s (4 steps) to 80 s (7 steps) on 16 vCPUs, summing to 9.7 min.", "r²SCAN single point for the elastic constants, 12 runs (80 atoms, 4 k-points): 11 to 17 s each on 4 vCPUs (AMD EPYC), summing to 3.0 min.", "r²SCAN single point for the elastic constants, 12 runs (80 atoms, 30 k-points): 11 to 34 s each on 16 vCPUs, summing to 4.0 min.", "Together these used 8.6 vCPU-hours."]}}